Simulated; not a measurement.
{"formula": "Sr2EuSe3", "space_group": "P-3m1", "property": "plasma frequency and Fermi velocity", "method": {"name": "r²SCAN+rVV10", "program": "The DFT code and BoltzTraP2 26.3.1", "known_error": "In our tests on 28 metals, its plasma frequencies missed the measured ones by 13% in the median and were mostly too high, most of all in the magnets Fe and FeSn, at 1.7 and 2.6 times the measured."}, "notes": ["BoltzTraP2 interpolated the bands from 303 irreducible k-points. The sums over the Fermi surface are at 300 K, without spin–orbit coupling. The plasma frequency is Drude's, unscreened. All electrons are taken to have one mean free path λ, which isn't calculated. Correlations that make electrons heavier are left out.", "These are the figures of the magnetic order that is given, and can change much with that order.", "The remaining notes are on the crystal's structure and ground state.", "r²SCAN can make the volume of a compound of divalent Eu 5% too small."], "caution": "Some of these results are doubtful; see the notes after them.", "values": {"plasma_frequency_eV": 0.48, "rms_fermi_velocity_1e5_m_per_s": 1.82, "resistivity_times_mean_free_path_1e-16_ohm_m2": 602, "lowest_plasma_frequency_eV": 0.43, "highest_plasma_frequency_eV": 0.5, "resistivity_times_mean_free_path_along_best_axis_1e-16_ohm_m2": 525, "resistivity_times_mean_free_path_along_worst_axis_1e-16_ohm_m2": 852, "spin_polarisation_of_current_percent": 100}, "structure": {"cell": {"a": 4.378, "c": 10.739}, "sites": [["Sr", "2d", "1/3", "2/3", 0.3315], ["Eu", "1a", 0, 0, 0], ["Se", "1b", 0, 0, 0.5], ["Se", "2d", "1/3", "2/3", 0.8379]], "relaxed_in": "r²SCAN+rVV10", "starting_structure": "a calculated one from the Open Quantum Materials Database"}, "ground_state": {"method": "r²SCAN+rVV10", "program": "dft", "energy_above_hull_meV_per_atom": 8, "magnetic_order": "ferromagnetic", "kind_of_order_is_decided_in_this_method": false}, "notes_on_the_results": {"notes": ["The plasma frequency is 0.50 eV in the ab plane and 0.43 along c, with a root mean square of 0.48.", "The resistivity times λ is 525 × 10⁻¹⁶ Ω m² in the ab plane and 852 along c, with a harmonic mean of 602.", "The mean plasma frequency is 0.48 eV for the majority spin and 0.01 eV for the minority spin, which add in squares. In these sums the two spins have 0.08 and 0.00 states per eV and atom. With one relaxation time, the current's spin polarisation is 100%, in favour of the majority spin.", "r²SCAN+rVV10 puts europium's filled 4f states too high, so the real crystal may be a semiconductor, with no Fermi surface.", "In this method it has few carriers, whose number rests on a slight overlap of the bands, so these figures are only rough.", "The remaining notes are on the crystal's structure and ground state.", "The magnetic order is undecided, since the lowest states are too close to rank with confidence.", "r²SCAN puts europium's filled 4f states too high, which often closes a gap, and then makes its magnetic order unreliable. In that functional the crystal's electrons nearly fill whole bands, so the real one may well be a semiconductor.", "r²SCAN+rVV10 can choose the wrong magnetic order in a metal."]}, "run_times": {"this_property": ["r²SCAN+rVV10 single point with band energies, 5 runs (6 atoms, 576 k-points, spin-polarised): from 22 s (bands at 60 k-points) to 42 s (bands at 320 k-points) on 16 vCPUs (Intel Xeon), summing to 2.3 min.", "BoltzTraP2, band interpolation and Boltzmann transport, 3 runs (6 atoms, 9 bands): from 4 s (119 irreducible k-points) to 5 s (60 irreducible k-points) on 4 vCPUs (AMD EPYC), summing to 13 s.", "Together these used 37 vCPU-minutes."]}}